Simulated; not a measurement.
{"formula": "ZnCoPuO6", "space_group": "P-31c", "property": "magnetic ground state among collinear orders", "method": {"name": "r²SCAN+U (U = 2.3 eV on Co and 1 eV on Pu)", "program": "dft", "known_error": "Our tests don't give its error for the magnetic order of a compound of Np or Pu, and it can choose the wrong order, or give one to a crystal that really has none."}, "notes": ["The moments are spins alone, and a site's is that within a sphere whose radius is about 0.4 of its atom's shortest bond.", "The values with spin–orbit coupling rest on a further run, with no atom moved and the spins started along c. All the others leave it out. A small change in an actinide's spin doesn't show that the coupling matters little.", "The moments on plutonium are the spins alone, without the orbital moment, which opposes the spin and is usually as large or larger. The real moments on plutonium, and their order, may be quite different, or they may vanish.", "With spin–orbit coupling a gap in r²SCAN+U is usually too narrow, so it needn't be nearer the real one than the gap without."], "caution": "Some of these results are doubtful; see the notes after them.", "structure": {"cell": {"a": 5.013, "c": 9.06}, "sites": [["Zn", "2b", 0, 0, 0], ["Co", "2c", "1/3", "2/3", 0.25], ["Pu", "2d", "2/3", "1/3", 0.25], ["O", "12i", 0.0153, 0.3532, 0.1326]], "relaxed_in": "r²SCAN+U (U = 2.3 eV on Co and 1 eV on Pu)", "starting_structure": "a calculated one from the Alexandria database"}, "values": {"magnetic_order": "ferromagnetic", "kind_of_order_is_decided_in_this_method": false, "net_moment_μB_per_formula_unit": 1.0, "magnetisation_T": 0.12, "site_moments_μB": {"Pu": 1.31, "O": -0.09}, "with_spin_orbit": {"sizes_of_spin_moments_μB": {"Pu": 1.16}, "net_spin_moment_μB_per_formula_unit": 0.95}, "without_it_on_the_same_k_points": {"sizes_of_spin_moments_μB": {"Pu": 1.31}, "net_spin_moment_μB_per_formula_unit": 1.0}, "list_of_orders": [{"order": "spins opposed in none of the Pu–Pu pairs at 5.01 Å and all at 5.38 Å", "energy_meV_per_magnetic_atom": -0.1}, {"order": "spins opposed in none of the Pu–Pu pairs at 5.01 Å and half at 5.38 Å", "energy_meV_per_magnetic_atom": 0.0}, {"order": "parallel spins", "energy_meV_per_magnetic_atom": 0}, {"order": "spins opposed in 2/3 of the Pu–Pu pairs at 5.01 Å and half at 5.38 Å", "energy_meV_per_magnetic_atom": 1.0}]}, "ground_state": {"method": "r²SCAN+U", "program": "dft", "energy_above_hull_meV_per_atom": 213}, "notes_on_the_results": {"notes": ["By their coarse meshes of k-points, the list's energies can be several meV off.", "The magnetic order is undecided, since the lowest states are too close to rank with confidence. One of them has opposed spins and no net moment, and the values are for another.", "No state is clearly lower than this one, of those found from 12 collinear starts. The list's distances and energies, per Pu, are from rougher runs with fewer k-points, on the structure relaxed from parallel spins. With the full k-points, and relaxed only where that promised a gain, the best other state lies 0.1 meV per Pu lower. That is so slight that parallel spins are shown by convention. The gap depends on the order: in r²SCAN+U and on the same k-points, another state, with opposed spins and no net moment, has a gap that is 0.09 eV wider. The list leaves out further states, from +1.0 up.", "The electrons with a U may settle in several states, and this is the lowest that a search found in this cell. A run that starts from free atoms' orbitals, with high parallel spins, ends instead in a metal. That lies 98 meV per atom above the lowest state that a search of the orbitals finds, with both on a starting guess that a learned potential had relaxed and DFT hadn't."]}}